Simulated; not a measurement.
{"formula": "CaGa", "space_group": "Cmcm", "property": "phonon spectrum", "method": {"name": "harmonic phonons by finite displacements in r²SCAN", "program": "The DFT code for the forces and phonopy 4.13 for the interpolation, with our own scripts for the force constants and sums", "known_error": "In our tests on crystals that r²SCAN makes metals without moments, the entropy at 298 K was typically 2% from the measured one and at worst 13% too low (13 crystals), the highest optical frequency at Γ, without any longitudinal shift, typically 4% and at worst 14% (14), and the zone's boundary wasn't tested."}, "notes": ["The force constants are from frozen waves at 12 distinct wavevectors, on a superlattice that is at least 11 Å across.", "The electrons are smeared by 0.15 eV, which weakens any anomaly that comes from the Fermi surface.", "The sums over the modes are given whether or not the crystal survives to each temperature, and leave out anharmonicity, thermal expansion and the electrons' part.", "The k-points can move a metal's low modes far: in our tests a denser mesh raised one by half in one metal, and made a large imaginary one real in another.", "An instability that the Fermi surface causes between the calculated wavevectors could be missed, as could a weak one to a uniform strain.", "The Debye temperature is that of a Debye spectrum with the same mean frequency, and can lie far from the usual one, which rests on the sound waves.", "Wavevectors q are in the reciprocal axes of the conventional cell. After ≡ comes the shortest equivalent one."], "caution": "Some of these results are doubtful; see the notes after them.", "values": {"has_imaginary_modes": false, "highest_frequency_cm-1": 214, "optical_frequencies_at_gamma_cm-1": [117, 133, 153, 153, 154, 159, 162, 197, 214], "frequencies_at_zone_boundary_cm-1": {"q = (1, 0, 0) ≡ (0, 1, 0)": [50, 72, 96, 108, 108, 136, 138, 168, 173, 178, 178, 204], "q = (1/2, 1/2, 1/2)": [65, 65, 111, 111, 116, 116, 151, 151, 177, 177, 199, 199], "q = (1/2, 1/2, 0)": [66, 86, 87, 101, 132, 155, 156, 157, 162, 169, 189, 190], "q = (1, 0, 1/2) ≡ (0, 1, 1/2)": [95, 95, 110, 110, 124, 124, 148, 148, 170, 170, 198, 198], "q = (0, 0, 1/2)": [106, 106, 108, 108, 125, 125, 146, 146, 155, 155, 200, 200]}, "dispersion_cm-1": {"(ζ, 0, 0)": {"ζ = 0": [0, 0, 0, 117, 133, 153, 153, 154, 159, 162, 197, 214], "ζ = 1/4*": [42, 55, 64, 99, 130, 140, 140, 159, 165, 177, 196, 198], "ζ = 1/2": [70, 83, 88, 101, 138, 141, 155, 155, 169, 174, 184, 191], "ζ = 3/4*": [47, 66, 85, 101, 123, 145, 151, 165, 169, 175, 176, 192], "ζ = 1": [50, 72, 96, 108, 108, 136, 138, 168, 173, 178, 178, 204]}, "(0, ζ, 0)": {"ζ = 0": [0, 0, 0, 117, 133, 153, 153, 154, 159, 162, 197, 214], "ζ = 1/4*": [19, 24, 34, 116, 130, 148, 148, 159, 163, 164, 195, 213], "ζ = 1/2": [35, 47, 64, 114, 122, 142, 143, 163, 168, 170, 190, 210], "ζ = 3/4*": [46, 64, 86, 110, 113, 138, 139, 166, 172, 176, 183, 206], "ζ = 1": [50, 72, 96, 108, 108, 136, 138, 168, 173, 178, 178, 204]}, "(0, 0, ζ)": {"ζ = 0": [0, 0, 0, 117, 133, 153, 153, 154, 159, 162, 197, 214], "ζ = 1/8*": [26, 36, 43, 120, 127, 148, 153, 156, 158, 165, 198, 210], "ζ = 1/4*": [54, 66, 83, 121, 124, 136, 149, 151, 152, 179, 199, 201], "ζ = 3/8*": [83, 89, 116, 121, 122, 122, 141, 147, 148, 178, 195, 202], "ζ = 1/2": [106, 106, 108, 108, 125, 125, 146, 146, 155, 155, 200, 200]}}, "density_of_states": {"bin_width_cm-1": 20, "percent_of_modes": [0, 2, 5, 5, 10, 13, 14, 17, 15, 14, 4]}, "mean_frequency_cm-1": 135, "mean_frequency_by_element_cm-1": {"Ca": 152, "Ga": 118}, "debye_temperature_of_the_mean_frequency_K": 259, "widest_gap_cm-1": 0, "zero_point_energy_meV_per_atom": 25.1, "vibrational_free_energy_meV_per_atom": {"50 K": 24, "100 K": 20, "200 K": -3, "298 K": -37, "600 K": -186, "1000 K": -443}, "vibrational_entropy_J_per_K_mol_atoms": {"50 K": 4.6, "100 K": 14.1, "200 K": 28.6, "298 K": 38.0, "600 K": 55.1, "1000 K": 67.8}, "isochoric_heat_capacity_J_per_K_mol_atoms": {"50 K": 9.0, "100 K": 18.2, "200 K": 22.9, "298 K": 24.0, "600 K": 24.7, "1000 K": 24.9}, "isochoric_specific_heat_at_298_K_J_per_g_K": 0.437, "mean_on_site_force_constant_N_per_m": {"Ca": 58, "Ga": 66}, "rms_displacement_along_one_axis_at_298_K_Å": null, "rms_displacement_along_one_axis_at_0_K_Å": null, "rms_displacement_by_axis_at_298_K_Å": null}, "structure": {"cell": {"a": 4.11, "b": 11.474, "c": 4.366}, "sites": [["Ca", "4c", 0, 0.1455, 0.25], ["Ga", "4c", 0, 0.4335, 0.25]], "relaxed_in": "r²SCAN", "starting_structure": "a calculated one from the Materials Project"}, "ground_state": {"method": "r²SCAN", "program": "dft", "energy_above_hull_meV_per_atom": 0, "magnetic_order": "none"}, "notes_on_the_results": {"notes": ["No mode is imaginary at the wavevectors that were calculated. Between them the interpolation dips to 10i cm⁻¹ in a few modes, which is probably its own error. Calculated directly at q = (1/4, 0, 1/4), where it gave 4i, the lowest mode is 2 cm⁻¹.", "The zone's boundary is listed only where a wave doubles the cell. The softest mode there has 75% of its kinetic energy on Ga and 25% on Ca, and moves the atoms mostly along a. Ga moves furthest.", "The spectrum has no gap wider than 6 cm⁻¹.", "The displacements are unsettled and may be far off, and the sums at 50 to 200 K are less sure than the rest, since they rest on the longest waves, which the interpolation makes too soft.", "The dispersion's lines are in the reciprocal axes of the conventional cell, and run from Γ up to the wave that doubles the primitive cell. A point with * is interpolated, which is least sure for the lowest branches, and can make a real mode imaginary. Here the interpolation may well make the lowest modes too soft.", "The remaining notes are on the crystal's structure and ground state.", "Learned potentials relaxed some other structures of this formula and put them higher, and DFT didn't calculate them, so one may still be lower."]}, "run_times": {"this_property": ["r²SCAN single point (4 atoms, 1,536 k-points): 23 s on 4 vCPUs (AMD EPYC).", "r²SCAN single point, 46 runs: from 18 s (4 atoms, 1,536 k-points) to 2.6 min (32 atoms, 192 k-points) on 16 vCPUs (AMD EPYC), summing to 41 min.", "phonopy, phonon spectrum and thermal properties from given force constants (4 atoms): 1 s on 4 vCPUs (AMD EPYC).", "phonopy, phonon density of states from given force constants (4 atoms): 4 s on 4 vCPUs (AMD EPYC).", "phonopy, phonon dispersion from given force constants (4 atoms): 3 s on 4 vCPUs (AMD EPYC).", "Together these used 11 vCPU-hours."]}}